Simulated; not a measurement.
{"formula": "Li4RuSbO6", "space_group": "C2", "property": "refractive index and optical absorption", "method": {"name": "r²SCAN by independent particles, moved to HSE06's gap, without excitons, local fields, phonons or spin–orbit coupling", "program": "dft", "known_error": "We have no test on magnets, and in our tests on 54 other crystals with direct gaps over 1.2 eV, it missed the refractive index measured below the gap by 3% on average."}, "notes": ["Spin–orbit coupling, which is left out, may change the gap and this spectrum.", "The onsets share the error of HSE06's gap. In our one test on a magnet of a 4d or 5d metal HSE06's gap was about 2 eV wider than the measured one, and in 44 magnetic insulators of 3d metals it missed by 0.7 eV on average.", "The remaining notes are on the crystal's structure and ground state.", "The magnetic orders were compared without spin–orbit coupling, which is strong on Ru, and can change which is lowest.", "r²SCAN can choose the wrong magnetic order, or give one to a crystal that really has none."], "caution": "Some of these results are doubtful; see the notes after them.", "values": {"refractive_index_at_long_wavelengths": 2.05, "electronic_permittivity": 4.22, "refractive_index_at_589_nm": 2.29, "refractive_index_at_589_nm_by_polarisation": {"perpendicular to the ab plane": 1.94, "along a": 2.41, "along b": 2.48}, "birefringence_at_long_wavelengths": 0.252, "birefringence_at_589_nm": 0.533, "abbe_number": null, "onset_of_direct_absorption_at_1_per_μm_eV": 2.28, "onset_above_band_gap_eV": 0.0, "onset_of_direct_absorption_at_10_per_μm_eV": 2.33, "direct_absorption_at_589_nm_per_μm": 0, "efficiency_of_an_ideal_solar_cell_0.5_μm_thick_by_direct_absorption_percent": 12.5}, "structure": {"cell": {"a": 5.25, "b": 8.98, "c": 5.124, "beta": 110.16}, "sites": [["Li", "2a", 0, 0, 0], ["Li", "2a", 0, 0.3185, 0], ["Li", "2a", 0, 0.6849, 0], ["Li", "2b", 0, 0.1678, 0.5], ["Ru", "2b", 0, 0.8356, 0.5], ["Sb", "2b", 0, 0.4986, 0.5], ["O", "4c", 0.2299, 0.6612, 0.7344], ["O", "4c", 0.2422, 0.3431, 0.7372], ["O", "4c", 0.2431, 0.4914, 0.2719]], "relaxed_in": "r²SCAN", "starting_structure": "a calculated one from the Open Quantum Materials Database"}, "ground_state": {"method": "r²SCAN", "program": "dft", "energy_above_hull_meV_per_atom": 28, "magnetic_order": "antiferromagnetic"}, "notes_on_the_results": {"notes": ["Every transition is moved up by 1.56 eV, which makes the least direct gap 2.28 eV, as in HSE06. That is also its band gap.", "The transition across r²SCAN's least direct gap is forbidden or nearly so: its Kane energy 2|p|²/m is under 0.01 eV. No transition at that point up to 3.0 eV higher has a mean Kane energy of 1 eV. But absorption is strong just above that gap, so the transition across the least direct gap doesn't describe the edge.", "Some polarisation reaches 1 per μm at 2.28 eV, and at 2.70 eV all of them do, a spread of 0.42 eV. The first polarisation lies at 3° from a and the last at 3° from c, 64° apart. In between, the strongest absorption falls back to 0.41 per μm, at 2.49 eV.", "Up to 9 eV, the mean ε₂, smoothed by 0.1 eV, has peaks of 3.3 at 2.6 eV, 0.17 at 3.6 eV, 2.2 at 5.4 eV and 7.1 at 7.9 eV.", "The mean index rises by 0.5768 from 656 to 486 nm, for an Abbe number of 2.2, which doesn't count, since the crystal absorbs at or near those wavelengths.", "Sunlight (AM1.5G) offers 9.3 mA/cm² above the band gap of 2.28 eV, of which a film 500 nm thick on a mirror, with no reflection at its front, absorbs 6.9. With only the radiative loss of a perfect absorber with that gap, a film's efficiency would be 12.5%. That is as uncertain as the absorption near the edge.", "The shift exceeds the gap that it corrects, so the strength of the absorption near the edge is uncertain. Where that absorption is strong, the index is uncertain too, even at long wavelengths. In a magnet one shift for all transitions is crude, and those within an ion's own shell, which colour many such crystals, are missing. If p, d or f levels of Sb form a band edge, spin–orbit coupling mixes them, which can brighten a weak or forbidden transition, though not one that parity forbids, and can shrink the spread between polarisations.", "The remaining notes are on the crystal's structure and ground state.", "Without a U, the gap in r²SCAN of a compound with moments on an open d shell can be several times too narrow."]}, "run_times": {"this_property": ["HSE06 single point with band energies (24 atoms, 32 k-points, bands at 5 k-points, spin-polarised): 79 s on 16 vCPUs (Intel Xeon).", "r²SCAN single point with independent-particle optics (24 atoms, 196 k-points, 146 bands, k·p interpolation between the k-points, spin-polarised): 78 s on 16 vCPUs (Intel Xeon).", "r²SCAN single point with independent-particle optics (24 atoms, 196 k-points, 1 k-point for the optics, 39 empty bands, spin-polarised): 66 s on 16 vCPUs (Intel Xeon).", "Together these used 59 vCPU-minutes."]}}